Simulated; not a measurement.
{"formula": "Ba2Cu(OH)6", "space_group": "P2_1/c", "property": "magnetic ground state among collinear orders", "method": {"name": "r²SCAN+U (U = 3 eV on Cu)", "program": "dft", "known_error": "It can choose the wrong order, or give one to a crystal that really has none, and on three antiferromagnets of divalent Cu in our tests, r²SCAN with a U made the strongest coupling 1.3 to 1.9 times the measured one. Its competing phases and elements may have used one too. Put on one zero, their energies agreed within 0.13 meV per atom in nine of ten, but about one magnetic run in fifty ended in another state."}, "notes": ["The moments are spins alone, and a site's is that within a sphere whose radius is about 0.4 of its atom's shortest bond.", "A label such as O1 counts that element's sites, in the structure's order.", "In our tests on ten oxides and oxychlorides of divalent Cu, the gap in r²SCAN with a U missed measured ones by 0.4 eV on average, and was from 1.0 too narrow to 0.4 too wide."], "caution": "Some of these results are doubtful; see the notes after them.", "values": {"magnetic_order": "antiferromagnetic", "kind_of_order_is_decided_in_this_method": false, "net_moment_μB_per_formula_unit": 0.0, "site_moments_μB": {"Cu": [0.7, -0.7], "O1": [0.03, -0.03], "O2": [0.03, -0.03]}, "list_of_orders": [{"order": "spins opposed in all of the Cu–Cu pairs at 5.98 Å, all at 6.00 Å and none at 6.50 Å", "energy_meV_per_magnetic_atom": -0.1}, {"order": "spins opposed in half of the Cu–Cu pairs at 5.98 Å, none at 6.00 Å and all at 6.50 Å", "energy_meV_per_magnetic_atom": -0.1}, {"order": "the ground state's order (spins opposed in all of the Cu–Cu pairs at 5.98 Å, none at 6.00 Å and none at 6.50 Å)", "energy_meV_per_magnetic_atom": -0.1}, {"order": "spins opposed in half of the Cu–Cu pairs at 5.98 Å, all at 6.00 Å and all at 6.50 Å", "energy_meV_per_magnetic_atom": -0.1}, {"order": "parallel spins", "energy_meV_per_magnetic_atom": 0}]}, "structure": {"cell": {"a": 6.002, "b": 6.499, "c": 10.051, "beta": 124.12}, "sites": [["Ba", "4e", 0.2847, 0.0689, 0.7482], ["Cu", "2a", 0, 0, 0], ["O", "4e", 0.1411, 0.026, 0.2289], ["O", "4e", 0.1922, 0.7379, 0.0385], ["O", "4e", 0.4455, 0.2469, 0.0591], ["H", "4e", 0.2729, 0.5816, 0.7928], ["H", "4e", 0.2811, 0.7374, 0.9815], ["H", "4e", 0.3415, 0.1503, 0.4774]], "relaxed_in": "r²SCAN+U (U = 3 eV on Cu)", "starting_structure": "a measured one from the Crystallography Open Database"}, "ground_state": {"method": "r²SCAN+U", "program": "dft", "energy_above_hull_meV_per_atom": 0}, "notes_on_the_results": {"notes": ["By their coarse meshes of k-points, the list's energies can be several meV off.", "The lowest orders that were compared lie within 1 meV per magnetic atom of each other, so in this method the crystal would order only below about 10 K, if at all, unless other pairs of spins couple more strongly.", "The magnetic order is undecided, since the lowest states are too close to rank with confidence. One of them has a net moment of 1.0 μB per formula unit, and the values are for another. Spins are opposed in all of the Cu–Cu pairs at 5.98 Å and in none at 6.00 Å. The spins form alternating (001) layers, 4.2 Å apart.", "This is the lowest state found from nine collinear starts. The list's distances and energies, per Cu, are from rougher runs with fewer k-points, on the structure relaxed from parallel spins. With the full k-points, and relaxed only where that promised a gain, this state lies 0.1 meV per Cu below parallel spins. Relaxing this order promised next to no gain, so its structure is the one to which the parallel start relaxed. The gap depends on the order: in r²SCAN+U and on the same k-points, another state, with a net moment of 1.0 μB per formula unit, has a gap that is 0.12 eV narrower. The list leaves out further states, from −0.1 up.", "The electrons with a U may settle in several states, and this is the lowest that a search found in this cell."]}}